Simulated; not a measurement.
{"formula": "CsCuFe2Br8", "space_group": "C2/m", "property": "band gap", "method": {"name": "HSE06, without phonons or spin–orbit coupling", "program": "dft", "known_error": "In our tests on 44 magnetic insulators of 3d metals, HSE06 missed the measured gap, mostly an edge of absorption, by 0.7 eV on average, and was usually too wide."}, "notes": ["Whether the gap is direct is judged in the zone of the magnetic cell, which is twice as large as the crystal's primitive cell and folds its bands.", "The remaining notes are on the crystal's structure and ground state.", "r²SCAN binds monovalent Cu in halides too weakly against divalent Cu and the metal, by 0.3 to 0.5 eV for each Cu atom in our tests against measurement. So it makes the real CuCl, CuBr and CuI unstable, and halides with less Cu too stable.", "r²SCAN+U+rVV10 can choose the wrong magnetic order, or give one to a crystal that really has none."], "structure": {"cell": {"a": 10.623, "b": 7.479, "c": 9.894, "beta": 101.62}, "sites": [["Cs", "2a", 0, 0, 0], ["Cu", "2c", 0, 0, 0.5], ["Fe", "4i", 0.3977, 0, 0.7037], ["Br", "4i", 0.2371, 0, 0.5005], ["Br", "4i", 0.325, 0, 0.9136], ["Br", "8j", 0.035, 0.2503, 0.6982]], "relaxed_in": "r²SCAN+U+rVV10 (U = 2.5 eV on Fe)", "starting_structure": "a calculated one from the Alexandria database"}, "values": {"band_gap_eV": 1.82, "gap_type": "indirect", "least_direct_gap_eV": 1.85, "sizes_of_the_largest_moments_within_atomic_spheres_μB": {"Fe": 3.91, "Br": 0.12}}, "ground_state": {"method": "r²SCAN+U+rVV10", "program": "dft", "energy_above_hull_meV_per_atom": 79, "band_gap_eV": 0.8, "magnetic_order": "antiferromagnetic"}, "run_times": {"this_property": ["HSE06 single point with band energies (24 atoms, 12 k-points, bands at 8 k-points, spin-polarised): 88 s on 32 vCPUs (Intel Xeon)."]}}